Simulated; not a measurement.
{"formula": "InP", "crystal": "InP", "space_group": "F-43m", "property": "how much a point defect lowers the lattice thermal conductivity", "of": {"defect": "N between the atoms", "charge": 0, "unpaired_electrons": 1, "masses_amu": {"N": 14.0}, "1e20_per_cm3_as_percent_of_the_atoms": 0.26}, "series": ["Defects between the atoms in InP, at a charge of 0, as scatterers of heat", "N between the atoms in InP, at each charge, as a scatterer of heat", "N between the atoms in different crystals, at a charge of 0, as a scatterer of heat"], "method": {"programs": "VASP 6.6.1 for the forces, phono3py 4.13 for three-phonon scattering and the Boltzmann equation, FourPhonon 1.3 for four-phonon scattering, and our own scripts for the sum over the three lowest branches, isotope scattering (by Tamura's formula), relaxations, force constants and T-matrix", "steps": ["The defect's spin and starting structure were taken from a separate search of ours in VASP, among several structures. By that search's energies in r²SCAN+rVV10, set against HSE06's band edges, this is its stable charge for Fermi levels from 0.5 to 1.42 eV above the valence-band top, in a gap of 1.42 eV.", "It was relaxed in r²SCAN in supercells of 64 and 216 sites, and from r²SCAN's structure in HSE06 and in PBEsol in 64, each at that method's own lattice constants, with its spin held. Since one k-point can distort a defect in the small supercell, r²SCAN relaxed it there with 4 symmetric ones, and the force that one alone then leaves was taken out of the other two methods' first relaxations. Its distances and stretching constants are given for the large supercell in r²SCAN, and for the small one in the other two. ", "In each of those, force constants were calculated for the guest and its first neighbours, and for any far-moved or spin-bearing atoms and their neighbours, by moves of ±0.02 Å, with symmetry used for equivalent atoms. In r²SCAN's small supercell that was done for the nearest 17 atoms, out to about the second neighbours, and every method takes the outer ones' part from there. HSE06 and PBEsol take the change from the small supercell to the large one from r²SCAN. Further out, to about 12 Å, the change in the force constants comes from the defect's strain and the pure crystal's third-order constants.", "Each phonon's rate of scattering is the T-matrix's, which holds to all orders for one defect in an endless crystal (after Mingo and others, 2010). It's averaged over the defect's orientations, multiplied by the concentration, and added to the phonon's other rates. A rate that is given for a frequency is a weighted mean over the phonons within about 12% of it, each scaled to it as the fourth power (or within about 20% and as the square, for the pure crystal's). So near a sharp resonance it can be far from the rate at that very frequency. Mass and bonds interfere, so their separate parts don't add up to the whole. A resonance here is a frequency at which one scattering channel's phase shift rises through an odd multiple of π/2, where that channel scatters as strongly as it can. It may be sharp or very broad, and is counted only if the shift goes on by at least 0.1π before it falls back. The shifts are found with the crystal's spectrum smoothed over about 0.2% of its highest frequency, so a resonance that needs a sharper feature of that spectrum, such as a flat band's edge, isn't counted. In 200 tests on coarser grids of frequencies and wavevectors, 96% gave the same result within 3%. In the others the lowest resonance moved by up to 60%, or was found on only one grid.", "The pure crystal was relaxed in each method, at 0 K and with no thermal expansion. HSE06's was relaxed in r²SCAN with the hybrid's change in the forces and stress added, as found in a supercell of 64 atoms.", "Its harmonic force constants come from moving each atom by ±0.02 Å, in r²SCAN in a supercell of 216 atoms. HSE06's and PBEsol's are those, plus the method's own difference from r²SCAN in 64 atoms. Each supercell has one k-point, away from Γ, and a cutoff of 420 eV. The host's In has its d shell in the PAW core. The dipoles' long-range part has VASP's Born charges in PBEsol, and the electronic permittivity in r²SCAN from our DFT code. It's multiplied by 1.01 in HSE06 and 0.87 in PBEsol, as fitted to their distant force constants.", "Its third- and fourth-order constants were fitted to the forces in small, randomly shaken supercells, in r²SCAN and in PBEsol. HSE06 has no fit of its own. It takes r²SCAN's, with the third order multiplied by 1.04, the ratio of the two methods' cubic forces in one shaken supercell.", "The conductivity is the lattice's alone, with three-phonon, four-phonon and natural isotope scattering, and is a mean over directions unless one is named. Relaxation times were summed over a mesh of 29,791 wavevectors, except in the three lowest branches, which our own script summed over 6,000 distinct ones that crowd towards Γ. There the three- and four-phonon rates are interpolated, with the three-phonon ones near Γ calculated on meshes two and four times as fine. For longer waves than were calculated, both are taken to fall as the square of the frequency. What the full solution of the Boltzmann equation adds to the relaxation times' result was taken from a mesh of 9,261 wavevectors, and the tunnelling between branches was added."], "known_error": "This method missed our pass mark against measurements at 300 K. For 11 impurities that give few free carriers, r²SCAN's added thermal resistivity is typically off by a factor of 1.6, either way, where the mark was 1.5. The worst three are off by 2.5 to 3, and the conductivity itself typically by 22%. Of 21 pairs of their samples that differ clearly, 15 are in the right order. A twelfth impurity gave no result. No interstitial is in that check. The change in the force constants is cut off beyond the nearest atoms, in every method alike. Against r²SCAN's own forces for a frozen sound wave, on ten dopants, that put the bonds' part of the scattering off by about 10% in the middle of the acoustic band, and by a typical factor of 1.5 (2.7 at worst) at the lowest frequencies tested, either way. Against published calculations of 12 defects, r²SCAN's added resistivity is within 40% for nine. For three shallow dopants it's about two to four times smaller than theirs, which we haven't explained."}, "results": {"r²SCAN": {"mean_conductivity_at_300_K_W_per_m_K": {"pure": 63.4, "1e17 per cm³": 63.0, "1e18 per cm³": 59.9, "1e19 per cm³": 45.7, "1e20 per cm³": 24.6, "1e21 per cm³": 10.9}, "defects_per_cm3_that_lower_it_by": {"a tenth": 2e+18, "half": 4.4e+19}, "with_1e20_defects_per_cm3": {"fall_at_300_K_percent": 61, "added_thermal_resistivity_at_300_K_m_K_per_kW": 25, "conductivity_at_300_K_with_part_of_the_scattering_W_per_m_K": {"the change of the bonds alone, as if the guest had no mass": 25.1}, "other_conductivities_W_per_m_K": {"at 200 K": {"pure": 114, "with_defects": 34.7}, "at 400 K": {"pure": 41.8, "with_defects": 19.4}, "at 600 K": {"pure": 23.1, "with_defects": 13.5}, "with boundaries that limit free paths to 20 nm, at 300 K": {"pure": 5.05, "with_defects": 3.75}, "with boundaries that limit free paths to 100 nm, at 300 K": {"pure": 14.2, "with_defects": 8.01}, "with boundaries that limit free paths to 1000 nm, at 300 K": {"pure": 36.9, "with_defects": 14.9}}, "below_which_half_of_the_heat_is_carried_by_relaxation_times_at_300_K": {"frequency_THz": {"pure": 1.5}, "free_path_nm": {"pure": 620}}, "mean_scattering_rates_of_phonons_at_300_K_per_ns": {"0.5 THz": {"by_the_defects": 0.085, "by_their_bonds_alone": 0.084, "in_the_pure_crystal": 1.2}, "1 THz": {"by_the_defects": 2.7, "by_their_bonds_alone": 2.6, "in_the_pure_crystal": 5.0}, "1.5 THz": {"by_the_defects": 89, "by_their_bonds_alone": 82, "in_the_pure_crystal": 5.9}, "2 THz": {"by_the_defects": 52, "by_their_bonds_alone": 50, "in_the_pure_crystal": 20}}}, "lowest_resonance": {"frequency_THz": 1.4}, "the_guest's_neighbours": [{"to": "1 P", "distance_Å": 1.62, "stretching_constant_eV_per_Å2": 30.2}, {"to": "2 In", "distance_Å": 2.17, "stretching_constant_eV_per_Å2": 7.5}], "principal_stiffnesses_against_moving_that_atom_alone_eV_per_Å2": {"N": [1.3, 15.5, 33.8]}}, "HSE06": {"mean_conductivity_at_300_K_W_per_m_K": {"pure": 70.2, "1e17 per cm³": 69.7, "1e18 per cm³": 66.4, "1e19 per cm³": 51.4, "1e20 per cm³": 27.8, "1e21 per cm³": 12.2}, "defects_per_cm3_that_lower_it_by": {"a tenth": 2.2e+18, "half": 4.7e+19}, "with_1e20_defects_per_cm3": {"fall_at_300_K_percent": 60, "added_thermal_resistivity_at_300_K_m_K_per_kW": 22, "conductivity_at_300_K_with_part_of_the_scattering_W_per_m_K": {"the change of the bonds alone, as if the guest had no mass": 28.2}, "other_conductivities_W_per_m_K": {"at 200 K": {"pure": 124, "with_defects": 39.1}, "at 400 K": {"pure": 46.4, "with_defects": 21.8}, "at 600 K": {"pure": 26.5, "with_defects": 15.2}, "with boundaries that limit free paths to 20 nm, at 300 K": {"pure": 5.17, "with_defects": 3.92}, "with boundaries that limit free paths to 100 nm, at 300 K": {"pure": 14.8, "with_defects": 8.68}, "with boundaries that limit free paths to 1000 nm, at 300 K": {"pure": 39.8, "with_defects": 16.7}}, "below_which_half_of_the_heat_is_carried_by_relaxation_times_at_300_K": {"frequency_THz": {"pure": 1.6}, "free_path_nm": {"pure": 690}}, "mean_scattering_rates_of_phonons_at_300_K_per_ns": {"0.5 THz": {"by_the_defects": 0.064, "by_their_bonds_alone": 0.063, "in_the_pure_crystal": 1.1}, "1 THz": {"by_the_defects": 1.7, "by_their_bonds_alone": 1.7, "in_the_pure_crystal": 4.9}, "1.5 THz": {"by_the_defects": 58, "by_their_bonds_alone": 56, "in_the_pure_crystal": 4.6}, "2 THz": {"by_the_defects": 52, "by_their_bonds_alone": 49, "in_the_pure_crystal": 17}}}, "lowest_resonance": {"frequency_THz": 1.5}, "the_guest's_neighbours": [{"to": "1 P", "distance_Å": 1.61, "stretching_constant_eV_per_Å2": 31.9}, {"to": "2 In", "distance_Å": 2.16, "stretching_constant_eV_per_Å2": 7.8}], "principal_stiffnesses_against_moving_that_atom_alone_eV_per_Å2": {"N": [1.5, 15.8, 35.5]}}, "PBEsol": {"mean_conductivity_at_300_K_W_per_m_K": {"pure": 52.4, "1e17 per cm³": 52.0, "1e18 per cm³": 48.5, "1e19 per cm³": 35.1, "1e20 per cm³": 18.5, "1e21 per cm³": 7.69}, "defects_per_cm3_that_lower_it_by": {"a tenth": 1.4e+18, "half": 3.2e+19}, "with_1e20_defects_per_cm3": {"fall_at_300_K_percent": 65, "added_thermal_resistivity_at_300_K_m_K_per_kW": 35, "conductivity_at_300_K_with_part_of_the_scattering_W_per_m_K": {"the change of the bonds alone, as if the guest had no mass": 18.8}, "other_conductivities_W_per_m_K": {"at 200 K": {"pure": 97.6, "with_defects": 25.8}, "at 400 K": {"pure": 34.2, "with_defects": 14.5}, "at 600 K": {"pure": 18.5, "with_defects": 10.1}, "with boundaries that limit free paths to 20 nm, at 300 K": {"pure": 4.65, "with_defects": 3.37}, "with boundaries that limit free paths to 100 nm, at 300 K": {"pure": 12.4, "with_defects": 6.52}, "with boundaries that limit free paths to 1000 nm, at 300 K": {"pure": 30.6, "with_defects": 10.9}}, "below_which_half_of_the_heat_is_carried_by_relaxation_times_at_300_K": {"frequency_THz": {"pure": 1.4}, "free_path_nm": {"pure": 630}}, "mean_scattering_rates_of_phonons_at_300_K_per_ns": {"0.5 THz": {"in_the_pure_crystal": 1.5}, "1 THz": {"in_the_pure_crystal": 4.5}, "1.5 THz": {"in_the_pure_crystal": 9.6}, "2 THz": {"in_the_pure_crystal": 27}}}, "the_guest's_neighbours": [{"to": "1 P", "distance_Å": 1.62, "stretching_constant_eV_per_Å2": 29.6}, {"to": "1 In", "distance_Å": 2.16, "stretching_constant_eV_per_Å2": 7.7}, {"to": "1 In", "distance_Å": 2.18, "stretching_constant_eV_per_Å2": 7.2}], "principal_stiffnesses_against_moving_that_atom_alone_eV_per_Å2": {"N": [0.9, 14.4, 32.8]}}}, "structure": {"host": {"cell_in_Å": {"r²SCAN": {"a": 5.947}, "HSE06": {"a": 5.922}, "PBEsol": {"a": 5.932}}, "sites_in_r²SCAN": [["In", "4a", 0.0, 0.0, 0.0], ["P", "4c", 0.25, 0.25, 0.25]], "starting_structure": "a measured one from the Crystallography Open Database"}, "the_guest's_place_in_r²SCAN_as_fractions_of_the_cell": [0.25, 0.75, 0.571], "nearby_atoms_in_r²SCAN_in_Å_from_the_guest_with_x_along_a_and_y_in_the_plane_of_a_and_b": [["N", 0.0, 0.0, 0.0], ["P", 0.0, 0.0, 1.62], ["In", -1.45, -1.45, -0.7], ["In", 1.45, 1.45, -0.7], ["In", -1.6, 1.6, 2.76], ["In", 1.6, -1.6, 2.76], ["P", -3.05, 0.04, -2.0], ["P", -0.04, 3.05, -2.0], ["P", 0.04, -3.05, -2.0], ["P", 3.05, -0.04, -2.0], ["In", -1.51, 1.51, -3.45], ["In", 1.51, -1.51, -3.45], ["P", 2.85, 2.85, 1.02], ["P", -2.85, -2.85, 1.02], ["P", -2.98, 2.97, 1.07], ["P", 2.97, -2.97, 1.07]]}, "notes": {"on all the methods": ["These values are for this defect alone, spread at random, with no clusters or precipitates. The higher concentrations may be far more than the crystal can dissolve.", "Scattering by the defect's spin, or by its hopping between equivalent distortions, is left out.", "Spin–orbit coupling is left out.", "In r²SCAN, the added resistivity at 1e20 per cm³ changes by 1.9% without the finest mesh of wavevectors, by relaxation times, and by 0.25% if the second neighbours' own force constants come from the strain alone.", "In the small supercell, one k-point leaves a force of up to 0.11 eV/Å in r²SCAN on the structure that was relaxed with several. So the defect feels its periodic images strongly there, and the other methods' differences from r²SCAN are less sure.", "The pure crystal's own force constants and scattering rates were calculated once beforehand, in 161 core-hours, which the runs below leave out."], "on r²SCAN": ["An atom beside the defect is held so loosely that it would move by 0.27 Å (root mean square) along its softest direction at 300 K, against 0.10 Å in the pure crystal. Harmonic force constants describe that poorly, so these values are rough.", "Left free, it lost some of the symmetry of r²SCAN's structure in the small supercell, but gained under 1 meV by that. The single k-point lacks that symmetry too and is the likely cause, so it was relaxed again with the symmetry held, and that is the structure used."], "on HSE06": ["An atom beside the defect is held so loosely that it would move by 0.27 Å (root mean square) along its softest direction at 300 K, against 0.10 Å in the pure crystal. Harmonic force constants describe that poorly, so these values are rough.", "Left free, it lost some of the symmetry of r²SCAN's structure in the small supercell, but gained under 1 meV by that. The single k-point lacks that symmetry too and is the likely cause, so it was relaxed again with the symmetry held, and that is the structure used."], "on PBEsol": ["The guest is held so loosely that it would move by 0.26 Å (root mean square) along its softest direction at 300 K, against 0.11 Å in the pure crystal. Harmonic force constants describe that poorly, so these values are rough.", "Relaxed with one k-point, it left r²SCAN's structure. So it was relaxed again with 4 symmetric ones, from both structures. The lower result is used, or that from r²SCAN's if they lie within 3 meV. That structure has less symmetry than r²SCAN's."]}, "run_times": ["r²SCAN relaxation in VASP, 9 runs (65 to 217 atoms): 178 to 2,221 s each on 32 vCPUs (AMD EPYC, Intel Xeon).", "r²SCAN relaxation in VASP (65 atoms): 109 s on 16 vCPUs (AMD EPYC).", "r²SCAN force constants in VASP, 3 runs (65 atoms): 402 to 1,417 s each on 16 vCPUs (AMD EPYC, Intel Xeon).", "the change in the force constants, and the supercell's stability, 7 runs: 1 to 2 s each on 4 vCPUs (AMD EPYC, Intel Xeon).", "r²SCAN force constants in VASP, 5 runs (217 atoms): 2,166 to 3,869 s each on 32 vCPUs (AMD EPYC, Intel Xeon).", "the change in the force constants, matched between the supercells, 3 runs: 1 to 2 s each on 4 vCPUs (AMD EPYC, Intel Xeon).", "the T-matrix, and the Boltzmann equation in phono3py, 3 runs: 259 to 316 s each on 16 vCPUs (AMD EPYC, Intel Xeon).", "the scattering's phase shifts, for any resonances, 3 runs: 52 to 88 s each on 16 vCPUs (AMD EPYC, Intel Xeon).", "HSE06 relaxation in VASP, 2 runs (65 atoms): 580 to 1,201 s each on 32 vCPUs (AMD EPYC).", "HSE06 single point, with the orbitals' phases, in VASP (65 atoms): 299 s on 32 vCPUs (AMD EPYC).", "HSE06 force constants in VASP, 3 runs (65 atoms): 1,037 to 2,191 s each on 32 vCPUs (AMD EPYC, Intel Xeon).", "PBEsol relaxation in VASP, 4 runs (65 atoms): 88 to 579 s each on 16 vCPUs (AMD EPYC, Intel Xeon).", "PBEsol force constants in VASP, 4 runs (65 atoms): 367 to 1,246 s each on 16 vCPUs (AMD EPYC, Intel Xeon).", "PBEsol relaxation in VASP, 2 runs (65 atoms): 578 to 1,492 s each on 32 vCPUs (AMD EPYC)."]}